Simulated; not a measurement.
{"formula": "KAs4O6(N3)", "space_group": "P6/mmm", "property": "spin–orbit splittings at the band edges", "method": {"name": "r²SCAN with spin–orbit coupling", "program": "dft", "known_error": "In our tests on 11 semiconductors with no atom heavier than tellurium, r²SCAN's split-off energies were typically 5% under the measured ones (in Carrier and Wei, arXiv:cond-mat/0403409), while its gaps are usually too narrow, and its spin splittings have had only one test against measurement (Sakano et al., arXiv:1205.3005)."}, "notes": ["The bands, and so the gap, were made self-consistent with spin–orbit coupling, with no atom moved.", "The crystal has an inversion, which with time reversal keeps every level twofold, so no band's spins are split.", "The remaining notes are on the crystal's structure and ground state.", "r²SCAN makes azides too stable beside N₂. So an azide can seem stable though the real one would release energy by giving off N₂.", "The gap in r²SCAN is typically 20 to 30% too narrow, by our tests."], "structure": {"cell": {"a": 5.237, "c": 9.551}, "sites": [["K", "1a", 0, 0, 0], ["As", "4h", "1/3", "2/3", 0.2714], ["O", "6i", 0.5, 0, 0.1698], ["N", "1b", 0, 0, 0.5], ["N", "2e", 0, 0, 0.3767]], "relaxed_in": "r²SCAN", "starting_structure": "a measured one from the Crystallography Open Database"}, "values": {"r²SCAN_gap_without_the_coupling_eV": 3.36, "r²SCAN_gap_with_the_coupling_eV": 3.35, "valence_top_at": "M", "conduction_bottom_at": "Γ", "valence_spin_splitting_meV": 0, "valence_spin_splitting_coefficient_α_eV_Å": 0, "conduction_spin_splitting_meV": 0, "conduction_spin_splitting_coefficient_α_eV_Å": 0}, "ground_state": {"method": "r²SCAN", "program": "dft", "energy_above_hull_meV_per_atom": 99, "magnetic_order": "none"}, "notes_on_the_results": {"notes": ["Without the coupling, neither edge is a threefold level that lies clear of the other bands, so no split-off energy is given."]}, "run_times": {"this_property": ["r²SCAN+SOC single point with band energies (14 atoms, 75 k-points, with a search for the band edges over many further k-points): 12 s on 16 vCPUs (AMD EPYC)."]}}